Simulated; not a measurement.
{"formula": "Ba2Mg2Sb3", "space_group": "C2/m", "property": "electronic permittivity and Born charges", "method": {"name": "HSE06 perturbation theory, with the ions held, on the structure from r²SCAN+rVV10", "program": "dft", "known_error": "In our tests of HSE06 on 19 crystals without moments, the electronic permittivity was typically 2% from the measured one, and at worst 35% too low."}, "notes": ["The structure's stability wasn't tested in HSE06.", "The values leave out spin–orbit coupling."], "caution": "Some of these results are doubtful; see the notes after them.", "values": {"electronic_permittivity": null, "refractive_index": null, "principal_refractive_indices": null, "birefringence": null, "reflectance_below_the_gap": null, "electronic_polarisability_Å3_per_formula_unit": null, "electronic_permittivity_tensor": null, "born_charges_e": null}, "structure": {"cell": {"a": 18.174, "b": 4.817, "c": 13.476, "beta": 126.14}, "sites": [["Ba", "4i", 0.1088, 0, 0.4554], ["Ba", "4i", 0.2327, 0, 0.8346], ["Mg", "4i", 0.0855, 0, 0.1526], ["Mg", "4i", 0.4636, 0, 0.1847], ["Sb", "4i", 0.111, 0, 0.9598], ["Sb", "4i", 0.3466, 0, 0.6992], ["Sb", "4i", 0.4252, 0, 0.3727]], "relaxed_in": "r²SCAN+rVV10", "starting_structure": "a calculated one from the Alexandria database"}, "ground_state": {"method": "r²SCAN+rVV10", "program": "dft", "energy_above_hull_meV_per_atom": 0, "magnetic_order": "none"}, "notes_on_the_results": {"notes": ["The numbers that follow are only as calculated, and are too unsure to count as results. The response to a field didn't converge with the k-points of our usual mesh, and no finer one was run.", "Electronic permittivity ε∞, with the ions held: 8.91 along b, and from 8.74 to 9.28 in the plane of a and c, with a mean of 8.98. Well below the gap and above the vibrations, the mean gives a refractive index of 2.996, and the birefringence is 0.091.", "Born charges in e, as means over directions, with their range over an element's sites: Ba +2.58 to +2.63, Mg +1.70 to +1.74, Sb −3.14 to −2.41.", "Where the gap without exact exchange is narrow or closed, as it is here, HSE06's electronic permittivity can be far off.", "The remaining notes are on the crystal's structure and ground state.", "In r²SCAN+rVV10, a gap as narrow as this crystal's is often half the real one, or less."]}, "run_times": {"this_property": ["HSE06 single point (14 atoms, 20 k-points): 18 s on 16 vCPUs (AMD EPYC).", "HSE06 DFPT permittivity and Born charges with their ground state (14 atoms, 20 k-points): 29 min on 32 vCPUs (Intel Xeon).", "Together these used 15 vCPU-hours."]}}